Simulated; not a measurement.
{"formula": "Sr3PbSe4", "space_group": "Pmmm", "property": "relaxed structure and formation energy", "method": {"name": "r²SCAN+rVV10", "program": "dft"}, "notes": ["A learned potential took the relaxation's first steps, and DFT finished it. No distortion of lower symmetry was looked for, except any that an order of spins or orbitals brings, so the crystal may be unstable against one.", "The values with spin–orbit coupling rest on a further run, with no atom moved. All the others leave it out. In our tests on four compounds of Pb, formation energies lay 0.12 eV per atom below measured enthalpies on average without the coupling, and 0.03 below with it.", "The hull is built from a list of measured and predicted phases of these elements, in the same method. Most of those were relaxed by a learned potential and then loosely by DFT, which in a few left the potential's cell as it was.", "Without spin–orbit coupling, which lowers free atoms of Tl, Pb, Bi and Po, the cohesive energy is too high.", "A label such as Sr1 counts that element's sites, in the structure's order.", "The formation energy is relative to fcc Sr (ferromagnetic in r²SCAN+rVV10, unlike the real metal; the moments lower that metal by about 8 meV per Sr atom), fcc Pb and trigonal Se.", "Our list of phases has no other structure of this formula, so none was compared.", "The gap in r²SCAN+rVV10 is typically 20 to 30% too narrow, by our tests.", "With spin–orbit coupling a gap in r²SCAN+rVV10 is usually too narrow, so it needn't be nearer the real one than the gap without."], "values": {"formation_energy_eV_per_atom": -1.954, "energy_above_hull_meV_per_atom": 6, "cohesive_energy_eV_per_atom": 4.42, "band_gap_eV": 2.25, "gap_is_direct": false, "least_direct_gap_eV": 2.36, "density_g_per_cm3": 5.42, "volume_Å3_per_atom": 30.1, "magnetic_order": "none", "formation_energy_with_spin_orbit_eV_per_atom": -1.924, "band_gap_with_spin_orbit_eV": 1.74, "least_direct_gap_with_spin_orbit_eV": 1.74, "dimensions_of_bonding": 3, "is_polar": false, "nearest_neighbours_Å": {"Sr–Se": 3.1, "Pb–Se": 3.11}, "neighbours": {"Sr1": "6 Se at 3.11 Å [SrSe₆ octahedron]", "Sr2": "6 Se (2 at 3.10, 2 at 3.11 and 2 at 3.12 Å) [SrSe₆ octahedron]", "Pb": "6 Se at 3.11 Å [PbSe₆ octahedron]", "Se1": "6 Sr (2 at 3.11 and 4 at 3.12 Å)", "Se2": "4 Sr at 3.10 Å and 2 Pb at 3.11 Å", "Se3": "4 Sr at 3.11 Å and 2 Pb at 3.11 Å"}, "lowest_mixture_of_other_formulas": [{"formula": "SrSe", "space_group": "Fm-3m", "share_of_atoms": 0.5, "formation_energy_eV_per_atom": -2.388, "structure_is_from": "the Materials Project"}, {"formula": "SrPbSe2", "space_group": "P4/mmm", "share_of_atoms": 0.5, "formation_energy_eV_per_atom": -1.533, "structure_is_from": "Alexandria"}], "energy_above_that_mixture_meV_per_atom": 6}, "structure": {"cell": {"a": 4.399, "b": 6.213, "c": 8.809}, "sites": [["Sr", "1a", 0, 0, 0], ["Sr", "2t", 0.5, 0.5, 0.2516], ["Pb", "1c", 0, 0, 0.5], ["Se", "1e", 0, 0.5, 0], ["Se", "1g", 0, 0.5, 0.5], ["Se", "2s", 0.5, 0, 0.2503]], "relaxed_in": "r²SCAN+rVV10", "before_relaxation": {"source": "a guess, made by putting other elements into another crystal's structure, and relaxing or resizing it with learned potentials", "space_group": "Pmmm", "cell": {"a": 4.42, "b": 6.246, "c": 8.843}, "sites": [["Sr", "1a", 0, 0, 0], ["Sr", "2t", 0.5, 0.5, 0.2513], ["Pb", "1c", 0, 0, 0.5], ["Se", "1e", 0, 0.5, 0], ["Se", "1g", 0, 0.5, 0.5], ["Se", "2s", 0.5, 0, 0.2517]]}}, "notes_on_the_results": {"notes": ["Through its 6 Se, Sr1 shares edges with 10 Sr and 2 Pb, and corners with 2 Sr (Sr–Se–Sr 180°) and 4 Pb. Through its 6 Se, Sr2 shares edges with 8 Sr and 4 Pb, and corners with 6 Sr (Sr–Se–Sr 180°). Through its 6 Se, Pb shares edges with 10 Sr and 2 Pb, and corners with 4 Sr and 2 Pb (Pb–Se–Pb 180°).", "The relaxed crystal is itself among the listed phases, one built by analogy with a form of Sr₃PbS₄.", "No moments survive from a start with parallel spins.", "The band gap is indirect, from the zone-boundary point k = (0, 0.5, 0.5) to the zone-boundary point k = (0.5, 0.5, 0). The least direct gap lies at the zone-boundary point k = (0.5, 0.5, 0). Here k is in the reciprocal axes of the conventional cell."], "on_the_method": {"known_error": "On compounds with a large volume per atom in our tests, it missed measured formation enthalpies by 0.06 eV per atom and volumes by 1.7% on average. Its competing phases and elements may have used any of our builds. Put on one zero, their energies agreed within 0.13 meV per atom in nine of ten, but about one magnetic run in fifty ended in another state."}}, "run_times": {"relaxation_and_ground_state": ["The learned potential PET-MAD, first guess at the structure, which DFT may not use (8 atoms): 11 s on 4 vCPUs (AMD EPYC).", "r²SCAN+rVV10 single point, 3 runs (8 atoms): from 9 s (36 k-points) to 16 s (144 k-points) on 4 vCPUs (Intel Xeon), summing to 38 s.", "r²SCAN+rVV10 relaxation (8 atoms, 36 k-points, 5 steps): 18 s on 4 vCPUs (Intel Xeon).", "r²SCAN+rVV10 single point with band energies (8 atoms, 36 k-points, bands at 79 k-points): 15 s on 16 vCPUs (Intel Xeon).", "r²SCAN+rVV10 single point with band energies (8 atoms, 36 k-points, bands at 29 k-points): 15 s on 4 vCPUs (Intel Xeon).", "r²SCAN+rVV10+SOC single point with band energies, 2 runs (8 atoms, 36 k-points): 10 s (with a search for the band edges over many further k-points) and 16 s (bands at 13 k-points) on 16 vCPUs (Intel Xeon).", "Together these used 16 vCPU-minutes."]}}